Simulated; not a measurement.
{"formula": "FeP4O12", "space_group": "C2/c", "property": "magnetic ground state among collinear orders", "method": {"name": "r²SCAN+U (U = 2.5 eV on Fe)", "program": "dft", "known_error": "On oxides and halides with a U in our tests, it told rightly whether a magnet has a net moment or is an antiferromagnet in 158 of 184, missed measured ordered moments by 0.3 μB on average, and gave an order to 10 of 11 that really have none. Its competing phases and elements may have used one too. Put on one zero, their energies agreed within 0.13 meV per atom in nine of ten, but about one magnetic run in fifty ended in another state."}, "notes": ["The moments are spins alone, and a site's is that within a sphere whose radius is about 0.4 of its atom's shortest bond.", "A label such as O1 counts that element's sites, in the structure's order.", "In our tests on oxides, the gap in r²SCAN with a U missed measured ones by 0.5 eV on average, and was about as often too wide as too narrow."], "caution": "Some of these results are doubtful; see the notes after them.", "structure": {"cell": {"a": 8.321, "b": 11.791, "c": 9.202, "beta": 95.61}, "sites": [["Fe", "4e", 0, 0.1115, 0.25], ["P", "8f", 0.0466, 0.3399, 0.4688], ["P", "8f", 0.2422, 0.0435, 0.9975], ["O", "8f", 0.0789, 0.3109, 0.6249], ["O", "8f", 0.0876, 0.2481, 0.3648], ["O", "8f", 0.1296, 0.0054, 0.3785], ["O", "8f", 0.1348, 0.3777, 0.0789], ["O", "8f", 0.1429, 0.4497, 0.4222], ["O", "8f", 0.1727, 0.1095, 0.1138]], "relaxed_in": "r²SCAN+U (U = 2.5 eV on Fe)", "starting_structure": "a calculated one from the Alexandria database"}, "values": {"magnetic_order": "antiferromagnetic", "kind_of_order_is_decided_in_this_method": true, "net_moment_μB_per_formula_unit": 0.0, "site_moments_μB": {"Fe": [4.09, -4.09], "O1": [0.19, -0.19], "O2": [0.23, -0.23], "O3": [0.06, -0.06], "O6": [0.06, -0.06]}, "list_of_orders": [{"order": "the ground state's order (spins opposed in all of the Fe–Fe pairs at 5.30 Å and none at 6.74 Å)", "energy_meV_per_magnetic_atom": -3.4}, {"order": "spins opposed in all of the Fe–Fe pairs at 5.30 Å and half at 6.74 Å", "energy_meV_per_magnetic_atom": -2.1}, {"order": "spins opposed in all of the Fe–Fe pairs at 5.30 Å and all at 6.74 Å", "energy_meV_per_magnetic_atom": -0.6}, {"order": "parallel spins", "energy_meV_per_magnetic_atom": 0}]}, "ground_state": {"method": "r²SCAN+U", "program": "dft", "energy_above_hull_meV_per_atom": 104}, "notes_on_the_results": {"notes": ["By their coarse meshes of k-points, the list's energies can be several meV off.", "Spins are opposed in all of the Fe–Fe pairs at 5.30 Å and in none at 6.74 Å. The spins form alternating (1 0 −1) layers, 3.2 Å apart.", "This is the lowest state found from 11 collinear starts. The list's distances and energies, per Fe, are from rougher runs with fewer k-points, on the structure relaxed from parallel spins. With the full k-points, and relaxed only where that promised a gain, this state lies 3.3 meV per Fe below parallel spins. Relaxing this order promised next to no gain, so its structure is the one to which the parallel start relaxed. The list leaves out further states, from +2.7 up.", "The electrons with a U may settle in several states, and this is the lowest that a search found in this cell."]}}